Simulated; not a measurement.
{"formula": "Y2Al2Ge2C", "space_group": "I4/mmm", "property": "plasma frequency and Fermi velocity", "method": {"name": "r²SCAN", "program": "The DFT code and BoltzTraP2 26.3.1", "known_error": "In our tests on 28 metals, its plasma frequencies missed the measured ones by 13% in the median and were mostly too high, most of all in the magnets Fe and FeSn, at 1.7 and 2.6 times the measured."}, "notes": ["BoltzTraP2 interpolated the bands from 7560 irreducible k-points. The sums over the Fermi surface are at 300 K, without spin–orbit coupling. The plasma frequency is Drude's, unscreened. All electrons are taken to have one mean free path λ, which isn't calculated. Correlations that make electrons heavier are left out."], "structure": {"cell": {"a": 4.122, "c": 14.9}, "sites": [["Y", "4e", 0, 0, 0.1606], ["Al", "4c", 0, 0.5, 0], ["Ge", "4e", 0, 0, 0.3684], ["C", "2a", 0, 0, 0]], "relaxed_in": "r²SCAN", "starting_structure": "a calculated one from the Alexandria database"}, "values": {"plasma_frequency_eV": 2.57, "rms_fermi_velocity_1e5_m_per_s": 6.51, "resistivity_times_mean_free_path_1e-16_ohm_m2": 50.3, "lowest_plasma_frequency_eV": 2.29, "highest_plasma_frequency_eV": 2.7, "resistivity_times_mean_free_path_along_best_axis_1e-16_ohm_m2": 46.0, "resistivity_times_mean_free_path_along_worst_axis_1e-16_ohm_m2": 61.7}, "ground_state": {"method": "r²SCAN", "program": "dft", "energy_above_hull_meV_per_atom": 46, "magnetic_order": "none"}, "notes_on_the_results": {"notes": ["The plasma frequency is 2.70 eV in the ab plane and 2.29 along c, with a root mean square of 2.57. On their own k-mesh, these sums have 0.11 states per eV and atom at the Fermi level.", "The resistivity times λ is 46.0 × 10⁻¹⁶ Ω m² in the ab plane and 61.7 along c, with a harmonic mean of 50.3."]}, "run_times": {"this_property": ["r²SCAN single point with band energies, 2 runs (7 atoms, 400 k-points): 11 s (bands at 65 k-points) and 12 s (bands at 161 k-points) on 4 vCPUs (AMD EPYC).", "r²SCAN single point with band energies, 11 runs (7 atoms, 400 k-points): from 6 s (bands at 320 k-points) to 30 s (bands at 2,520 k-points) on 16 vCPUs (AMD EPYC), summing to 2.5 min.", "BoltzTraP2, band interpolation and Boltzmann transport, 5 runs (7 atoms, 5 bands): from 7 s (161 irreducible k-points) to 66 s (2,669 irreducible k-points) on 4 vCPUs (AMD EPYC), summing to 1.7 min.", "BoltzTraP2, band interpolation and Boltzmann transport (7 atoms, 5 bands, 7,560 irreducible k-points): 6.2 min on 32 vCPUs (AMD EPYC).", "Together these used 4.1 vCPU-hours."]}}